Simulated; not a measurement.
{"formula": "Ca2N", "space_group": "R-3m", "property": "the elastic constants, and the bulk, shear and Young's moduli", "method": {"name": "small strains, starting from the crystal as relaxed in OFR2", "program": "VASP 6.6.1", "run_in": "OFR2", "as_run": ["VASP strained the relaxed crystal, in OFR2."], "by_quantity": ["bulk modulus: OFR2, Hill's mean"], "in_general": "The cell is strained slightly along each independent direction, its atoms are relaxed, and the elastic constants are read from the stresses, in the ground state's own method and magnetic order. The moduli are Hill's means for a dense polycrystal at 0 K. They say how a perfect crystal gives at first, and nothing of when it yields or breaks. Our DFT code, VASP or ABINIT gives the forces and stresses, and our own scripts fit the constants to them. Outside our DFT code they also relax the atoms, and they correct VASP's stress for its cutoff."}, "notes": ["VASP strained the relaxed crystal, in OFR2."], "caution": "Some of these results are doubtful; see the notes after them.", "structure": {"cell": {"a": 3.571, "c": 19.045}, "sites": [["Ca", "6c", 0, 0, 0.2681], ["N", "3a", 0, 0, 0]], "relaxed_in": "OFR2", "starting_structure": "a measured one from the Crystallography Open Database"}, "values": {"bulk_modulus_in_GPa": 38, "shear_modulus_in_GPa": 17, "Young's_modulus_in_GPa": 44}, "notes_on_the_results": {"notes": ["Elastic constants in GPa (atoms relaxed under strains of about 2%, x along a and y in the plane of a and b): C₁₁ = 108, C₁₂ = 29.7, C₁₃ = 6.4, C₃₃ = 58.9, C₄₄ = 4.0, C₁₄ = −1.6.", "A polycrystal, by Hill's mean: bulk modulus 37.5 GPa, shear modulus 16.8 GPa, Young's modulus 43.8 GPa, Poisson's ratio 0.31. The crystal is so anisotropic that the mean is only a rough guide, since Reuss's and Voigt's bounds put the shear modulus between 8.5 and 25.0 GPa."]}, "run_times": {"this_calculation": ["The learned potential PET-OMat, finite-difference Hessian to precondition DFT's relaxation, 4 runs (3 atoms): 10 to 11 s each on 4 vCPUs (AMD EPYC), summing to 43 s.", "VASP, OFR2 relaxation in a fixed cell for the elastic constants, 4 runs (3 atoms, 21×21×21 k-mesh): from 76 min to 5.1 h (both of those: 3 steps) on 32 vCPUs (AMD EPYC), summing to 10 h.", "Together these used 323 vCPU-hours."]}}